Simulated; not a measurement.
{"formula": "Sr6ZrO8", "space_group": "Fm-3m", "property": "point defect", "of": {"defect": "Nb on Zr's site"}, "method": {"name": "r²SCAN supercell at one k-point, searched from several starting structures in PBEsol, relaxed in VASP, given its energies by single points in our DFT code, corrected for its size, and set against HSE06's band edges", "program": "VASP 6.6.1 for the supercells' structures, with our DFT code for their energies, our DFT code for the band edges and the permittivity, and pydefect 0.10.1 for the correction", "known_error": "Twenty donors' levels were 0.15 eV from measured ones on average, but the seven deeper than 0.1 eV were 0.4 off and the worst 1.4; formation energies were 0.5 eV off for Schottky and Frenkel pairs, nearly all in halides, and a like calculation of neutral oxygen vacancies was 0.8 eV off. All those tests but the oxygen vacancies' had VASP's energies for the supercells, and not our DFT code's. The cells weren't relaxed again in our DFT code, which would usually change the energies only slightly. A capture's relaxation and emission peak are more sensitive to that."}, "notes": ["Each charge's spin was chosen at a k-point that splits degenerate levels, and in PBEsol unless another came close there, so a higher one may be the true one. Only the nearest neighbours are listed, so longer bonds may be left out. HSE06 often makes so wide a gap too narrow, by a few tenths of an eV or, in the widest, by over 2 eV, so levels may lie further from one edge or both than is given, and one just inside the true gap may be missed. The edges' error also passes into the formation energies of charged states, and of those with a shallow or localised carrier.", "The remaining notes are on the crystal's structure and ground state.", "The gap in r²SCAN is typically 20 to 30% too narrow, by our tests."], "caution": "Some of these results are doubtful; see the notes after them.", "values": {"host_band_gap_eV": 5.3, "stable_charges": [1, 0, -1], "further_charges_may_be_stable": true, "transition_levels": [{"charges": "+1/0", "above_valence_band_eV": 4.61, "below_conduction_band_eV": 0.69}, {"charges": "0/-1", "above_valence_band_eV": 5.06, "below_conduction_band_eV": 0.24}], "formation_energy_with_fermi_level_at_valence_band_top_eV": {"+1": -3.92, "0": 0.68, "-1": 5.74, "-2": 11.07}, "formation_energy_with_fermi_level_in_mid_gap_eV": -1.27, "growth_for_these_energies": {"favours_the_defect": "most", "chemical_potentials_from_elements_at_0_K_eV": {"Nb": 0.0, "Zr": -2.39}, "in_equilibrium_with": ["the phases into which the crystal would decompose, in its place", "elemental Nb", "solid SrO from the Materials Project", "solid SrZrO₃ from the Materials Project", "solid Sr₆Nb₂O₁₁ from Alexandria"]}, "unpaired_electrons": {"+1": 0, "0": 1, "-1": 2}, "capture_of_a_carrier": {"charge_before": 0, "captures": "hole", "zero_phonon_line_eV": 4.61, "relaxation_energy_eV": null, "mean_phonon_energy_meV": null, "huang_rhys_factor": null, "classical_barrier_to_nonradiative_capture_eV": null, "emission_peak_if_radiative_eV": null, "emission_width_at_300_K_eV": null}}, "structure": {"cell": {"a": 10.145}, "sites": [["Sr", "24d", 0, 0.25, 0.25], ["Zr", "4a", 0, 0, 0], ["O", "8c", 0.25, 0.25, 0.25], ["O", "24e", 0.211, 0, 0]], "relaxed_in": "r²SCAN", "starting_structure": "a calculated one from the Alexandria database"}, "ground_state": {"method": "r²SCAN", "program": "our DFT code", "energy_above_hull_meV_per_atom": 19, "magnetic_order": "none"}, "notes_on_the_results": {"notes": ["Charges from +1 to −3 were calculated, in a supercell of 60 atoms whose images lie 10.1 Å apart. There, at one mean-value k-point, away from Γ, VASP relaxed 18 defect structures with PBEsol, and then, with r²SCAN, the best at each charge that the defect held. A relaxation stops, often at its first step in the second functional, once it is predicted to gain under 4 meV more in the first or 8 meV in the second, and that gain is counted. One that runs out of steps may have up to 50 meV left. The size correction (after Kumagai and Oba) uses a static permittivity of 13.7.", "Aligned by the mean electrostatic potential, HSE06's valence-band top lies 0.74 eV below r²SCAN's, and its conduction-band bottom 0.24 eV above r²SCAN's, whose gap is 4.32 eV with the supercell's settings. Unless it is said below, a deep level stays put while those edges move, so its depth changes by that edge's shift.", "The formation energies and levels are from single points in our DFT code with r²SCAN, at the same k-point, on the structures that VASP relaxed: the perfect cell's and the defect's at charges of +1, 0, −1, −2 and −3. The elements' energies are our DFT code's too, as the chemical potentials are. The structures, the spins, the orbitals that decide which states count and the relaxation that follows a capture are VASP's. So are r²SCAN's own gap and band edges above, and the energy by which the perfect crystal traps a carrier, which therefore compares only roughly with the energies here.", "At a charge of +1, it has 6 O at 2.05 Å, where Zr had 6 O at 2.14 Å. At a charge of 0, with one unpaired electron and 83% of the atoms' spin on one Nb, it has 6 O at 2.05 to 2.17 Å, where Zr had 6 O at 2.14 Å. At a charge of −1, with two unpaired electrons and 85% of the atoms' spin on one Nb, it has 6 O at 2.16 to 2.23 Å, where Zr had 6 O at 2.14 Å.", "These energies put the crystal 19 meV per atom above its competing phases of other formulas, which is within the functional's error, so it is taken as level with them, which narrows the chemical potentials' range or fixes them.", "At a charge of 0 the defect can capture a hole from the valence-band top, which frees 4.61 eV. The energy that the atoms then give to phonons is too sensitive to the small forces that were left on the initial structure, so it isn't given, and nor is what follows from it. Any error in HSE06's gap passes into these energies. Transitions within Nb's own d or f shells weren't calculated. The hole is taken from its band's edge, though by this method it first traps itself in this crystal, by 0.62 eV, which would lower the zero-phonon line by as much.", "Where Nb has a partly filled d or f shell, its levels are less sure, since r²SCAN misplaces such a shell. At a charge of −3 a state with two unpaired electrons lay lowest in PBEsol, but had some of its charge in a band. So the one that was kept, with no unpaired electrons, may be an excited state, and that charge more stable than it seems.", "With the Fermi level at the valence-band top, the formation energy is 17.59 eV at a charge of −3. By these runs that charge is never stable, and in a larger cell the defect may not keep it.", "O₂ is taken as no richer than at 1000 K and 1 bar, and all else is at 0 K. With the Fermi level less than 3.92 eV above the valence-band top its energy is below zero, so it would form until it had pushed the Fermi level back."]}, "run_times": {"this_property": ["Our DFT code, r²SCAN single point, 7 runs: from 7 s (15 atoms, 4×4×4 k-mesh) to 1.7 min (60 atoms, 1 k-point, spin-polarised, charged cell) on 4 vCPUs (Intel Xeon), summing to 6.2 min.", "Our DFT code, HSE06 single point with band energies (15 atoms, 3×3×3 k-mesh, bands at 1 k-point): 19 s on 16 vCPUs (AMD EPYC).", "Our DFT code, r²SCAN single point with band energies (15 atoms, 4×4×4 k-mesh, bands at 4 k-points): 6 s on 4 vCPUs (Intel Xeon).", "Our DFT code, r²SCAN DFPT Γ-point phonons, permittivity and Born charges with their ground state (15 atoms, 4×4×4 k-mesh, further k-points of its own for the field's response): 73 s on 4 vCPUs (AMD EPYC 9R45).", "pydefect, finite-size charge corrections, 23 runs: 2 to 3 s each on 4 vCPUs, summing to 47 s.", "Its runs, timed or not, include those on the perfect crystal, and any on an element, but not those behind its hull of competing phases."]}}